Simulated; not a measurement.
{"formula": "Y7Ta3O18", "space_group": "P-1", "property": "band gap under pressure", "method": {"name": "r²SCAN, from cells of slightly less and more volume with the shape and atoms relaxed, at 0 K", "program": "dft", "known_error": "In our tests of r²SCAN on nine mostly stiff crystals without moments, the gap's dE/d ln V was on average 1.0 eV from the measured one and its dE/dP 7 meV per GPa, though a soft crystal's error per GPa can be many times that."}, "notes": ["The slopes leave out spin–orbit coupling, which can change them.", "The remaining notes are on the crystal's structure and ground state.", "In a wide-gap oxide of Ti, V, Nb, Ta, Mo or W, the gap in r²SCAN is typically 0 to 15% below the measured edge of absorption, by our tests."], "caution": "Some of these results are doubtful; see the notes after them.", "structure": {"cell": {"a": 6.388, "b": 6.382, "c": 18.588, "alpha": 89.93, "beta": 90.02, "gamma": 70.53}, "sites": [["Y", "1a", 0, 0, 0], ["Y", "1g", 0, 0.5, 0.5], ["Y", "2i", -0.0052, 0.0098, 0.3945], ["Y", "2i", -0.0179, 0.017, 0.8012], ["Y", "2i", 0.0316, 0.5038, 0.3015], ["Y", "2i", 0.0347, 0.5016, 0.899], ["Y", "2i", 0.5005, 0.9641, 0.0996], ["Y", "2i", 0.4966, 0.9685, 0.7002], ["Ta", "1e", 0.5, 0.5, 0], ["Ta", "1f", 0.5, 0, 0.5], ["Ta", "2i", 0.4977, 0.5009, 0.4113], ["Ta", "2i", 0.5017, 0.4967, 0.2039], ["O", "2i", 0.1305, 0.1296, 0.0992], ["O", "2i", 0.1301, 0.1282, 0.7052], ["O", "2i", 0.1398, 0.138, 0.3019], ["O", "2i", 0.1362, 0.1375, 0.899], ["O", "2i", 0.1567, 0.623, 0.4061], ["O", "2i", 0.1708, 0.1119, 0.4907], ["O", "2i", 0.1751, 0.5735, 0.1905], ["O", "2i", 0.178, 0.5706, 0.013], ["O", "2i", 0.1797, 0.5715, 0.7854], ["O", "2i", 0.1762, 0.5826, 0.606], ["O", "2i", 0.4037, 0.3695, 0.4987], ["O", "2i", 0.4, 0.8565, 0.5922], ["O", "2i", 0.4185, 0.8254, 0.2121], ["O", "2i", 0.4251, 0.8234, 0.9877], ["O", "2i", 0.4436, 0.8158, 0.8126], ["O", "2i", 0.4349, 0.4369, 0.8987], ["O", "2i", 0.4499, 0.8258, 0.3956], ["O", "2i", 0.4436, 0.4387, 0.3064]], "relaxed_in": "r²SCAN", "starting_structure": "a calculated one from the Materials Project"}, "values": {"gap_slope_with_pressure_meV_per_GPa": -3.8, "gap_slope_with_log_volume_eV": 0.65, "least_direct_gap_slope_with_log_volume_eV": -1.38, "hydrostatic_bulk_modulus_GPa": 170}, "ground_state": {"method": "r²SCAN", "program": "dft", "energy_above_hull_meV_per_atom": 30, "band_gap_eV": 3.45, "band_gap_with_spin_orbit_eV": 3.43, "magnetic_order": "none"}, "notes_on_the_results": {"notes": ["With 2% less and more volume (steps of 0.02 in ln V), and the shape and atoms relaxed, the pressure changes by +3.62 and −3.19 GPa, which is a bulk modulus of 170 GPa. Each 1% of volume changes a by 0.38%, b by 0.35% and c by 0.22%, and the angles too.", "The r²SCAN gap changes by −9 meV when squeezed and by +17 meV when stretched, so dE/d ln V is 0.65 eV and dE/dP is −3.8 meV per GPa. The two sides differ, so that slope is rough.", "The least direct gap changes by +27 meV when squeezed and by −28 meV when stretched, so its dE/d ln V is −1.38 eV and its dE/dP is 8.1 meV per GPa.", "A slope of under 1 eV in the volume is within the method's error, so even its sign is unsure."]}, "run_times": {"this_property": ["r²SCAN relaxation in a fixed cell, 11 runs (56 atoms, 50 k-points): from 50 s (3 steps) to 2.5 min (6 steps) on 16 vCPUs (AMD EPYC), summing to 18 min.", "r²SCAN single point with band energies, 3 runs (56 atoms, 16 k-points): from 27 s (bands at 36 k-points) to 32 s (bands at 37 k-points) on 16 vCPUs (AMD EPYC), summing to 90 s.", "Together these used 5.2 vCPU-hours."]}}